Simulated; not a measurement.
{"formula": "EuCrO4", "space_group": "I4_1/amd", "property": "electric field gradients and quadrupole couplings", "method": {"name": "r²SCAN", "program": "dft", "known_error": "In our tests on 74 crystals, none a known magnet or with a U, 83 quadrupole couplings lay typically 10% from the measured ones, but small ones can be far off, and in four salts with nearly degenerate d orbitals Fe's Mössbauer splittings were mostly 1.6 to 3 times too large."}, "notes": ["The gradients are for atoms at rest. Vzz is the tensor's principal value of largest size. A coupling is the size of eQVzz/h, for the isotope's tabulated quadrupole moment Q (Stone, IAEA, INDC(NDS)-0833, 2021).", "Spin–orbit coupling is left out, which can move the gradients at and beside Eu. In our tests it moved some heavy elements' by next to nothing, and Bi's in Bi₂Se₃ by over half.", "The gradients are those of the magnetic state, whose order, uneven filling of the orbitals or slight distortion can give a site a gradient or an asymmetry that the structure's symmetry forbids. Where it makes a site's atoms differ, the largest is given. An NQR line leaves out the hyperfine field of that order, which would split it.", "The remaining notes are on the crystal's structure and ground state.", "r²SCAN can make the volume of a compound of divalent Eu 5% too small. It also binds trivalent Eu too weakly, by about 0.6 eV for each Eu atom beyond its usual error, in our test against measurement.", "r²SCAN can give a metal moments that are too large, or that the real one lacks, and can choose the wrong order."], "caution": "Some of these results are doubtful; see the notes after them.", "values": {"sites": {"Eu": {"Vzz_1e21_V_per_m2": null}, "Cr": {"Vzz_1e21_V_per_m2": -3.93, "asymmetry": 0.0, "isotope": "53Cr", "quadrupole_coupling_size_MHz": 14.3, "highest_NQR_line_MHz": 7.13}, "O": {"Vzz_1e21_V_per_m2": 3.57, "asymmetry": 0.0, "Vzz_axis": "towards a neighbouring Cr", "isotope": "17O", "quadrupole_coupling_size_MHz": 2.21, "highest_NQR_line_MHz": 0.662}}}, "structure": {"origin_choice": 2, "cell": {"a": 7.328, "c": 6.371}, "sites": [["Eu", "4a", 0, 0.75, 0.125], ["Cr", "4b", 0, 0.25, 0.375], ["O", "16h", 0, 0.071, 0.2138]], "relaxed_in": "r²SCAN", "starting_structure": "a measured one from the Crystallography Open Database"}, "ground_state": {"method": "r²SCAN", "program": "dft", "energy_above_hull_meV_per_atom": 0, "magnetic_order": "ferromagnetic"}, "notes_on_the_results": {"notes": ["In 10²¹ V/m², Vzz comes out as +1.67 (asymmetry 0.00) at Eu. That isn't given as a value, since the f shell isn't half full, and this calculation can't be relied on for which of its orbitals are filled.", "Among the atoms of O, Vzz lies along 4 different directions.", "By Löwdin's projections, O's p orbital along the axis of Vzz holds 1.51 electrons, and the two across it 1.63 each on average. These counts move charge from anions to cations, so they compare only between sites with like neighbours, and to about 0.03 electron. In our tests an imbalance of under 0.2 electron followed the gradient poorly.", "At Cr, a coarser mesh of k-points may change the gradient by up to a quarter, or by 0.04 × 10²¹ V/m² where it is small.", "The remaining notes are on the crystal's structure and ground state.", "Its Eu has a moment of about 6 μB, which marks it as trivalent, or nearly so. The real trivalent ion has no moment in its ground state, since its orbital moment, which is left out here, cancels its spin. r²SCAN also puts its one empty majority-spin 4f level at or just above the Fermi level, which closes any real gap or makes it far too narrow.", "The Cr ions lie on a symmetry axis and, by a rough count from the net moment, may have their d level partly filled, and no run started from a Jahn–Teller distortion that alternates from ion to ion. So r²SCAN could have missed a gap that needs such a distortion, or an order of the orbitals or charges.", "r²SCAN puts europium's filled 4f states too high, which often closes a gap, and then makes its magnetic order unreliable. In that functional the crystal's electrons nearly fill whole bands, so the real one may well be a semiconductor."]}, "run_times": {"this_property": ["r²SCAN single point with electric field gradients, 2 runs (12 atoms, spin-polarised): 44 s (8×8×8 k-mesh) and 50 s (1,008 k-points) on 16 vCPUs (AMD EPYC).", "r²SCAN single point (12 atoms, 8×8×8 k-mesh, spin-polarised): 44 s on 16 vCPUs (AMD EPYC).", "Together these used 37 vCPU-minutes."]}}